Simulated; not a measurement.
{"series": "Rh(C2H4)*, on the clean faces of conductors", "what_changes": "the face", "about": "These values are gathered from the members' own records, and the series may have further members that aren't given here. A pair of members is compared in the methods that have both. The methods disagree on it if two put it in opposite orders, each by more than any stated margin, and it's otherwise too close to tell if one is within that margin. Signs are counted likewise. A percentage is null where the mean size is within the margin. Agreement between methods doesn't show that they're right.", "quantities": [{"quantity": "the energy of Rh(solid) + 2 CH4(g) → Rh(C2H4)* + 2 H2(g), in eV", "methods_and_checks": ["Plane-wave PAW DFT. rev-vdW-DF2 made the structures and vibrations, from starts that learned potentials proposed, and r²SCAN+rVV10, optB88-vdW and RPBE are single points on those structures. optB88-vdW is close kin to rev-vdW-DF2, so their agreement shows little, and RPBE has no dispersion, so it binds large fragments too weakly. A star marks what is adsorbed. Each fragment is alone in its cell on a clean face, where a film that grows is crowded and rough. Energies are electronic, with no zero-point energy unless they say so. Against 9 binding energies of H, O and small molecules on Ru, Rh and Ir, derived from measurements, the mean absolute error was 0.33 eV (29% of the mean size) in rev-vdW-DF2, 0.49 (43%) in r²SCAN+rVV10, 0.33 (29%) in optB88-vdW and 0.29 (25%) in RPBE. In rev-vdW-DF2, all of them were too strong. RPBE's error is mostly that of NH₃ and two alkanes, which it binds too weakly or not at all. In rev-vdW-DF2, 7 differences between them of over 0.2 eV (0.61 on average) were 25% off, and 100% had the right sign. So rev-vdW-DF2 missed our pass mark (0.2 eV and 25%, with differences under 50% off and 85% right in sign). Trends between faces are barely tested. No measured case had a halogen, a precursor or a large ligand, or was on Mo or a compound. In all 26 whole reactions that were checked against tabulated enthalpies (of metal halides, carbonyls and RuO₄), all four methods put the way from the gaseous precursor to the film too far uphill, by a mean 1.6 to 1.9 eV a molecule (47% to 57% of the mean size). Their spread doesn't show this error, and how it's shared among the steps is unknown."], "members": [{"member": "MnP-type RhSi(011)", "rev-vdW-DF2": 1.46, "r²SCAN+rVV10": 1.58, "optB88-vdW": 1.42, "RPBE": 1.93}, {"member": "Rh(100)", "rev-vdW-DF2": 1.65, "r²SCAN+rVV10": 1.73, "optB88-vdW": 1.58, "RPBE": 2.11}, {"member": "Rh(111)", "rev-vdW-DF2": 2.29, "r²SCAN+rVV10": 2.42, "optB88-vdW": 2.21, "RPBE": 2.67}, {"member": "Rh(211)", "rev-vdW-DF2": 1.18, "r²SCAN+rVV10": 1.23, "optB88-vdW": 1.14, "RPBE": 1.73}, {"member": "RhAl(110)", "rev-vdW-DF2": 2.0, "r²SCAN+rVV10": 2.11, "optB88-vdW": 1.89, "RPBE": 2.33}], "agreement": {"margin": 0.05, "all methods but RPBE": {"on_each_member's_sign": {"agree": 5, "disagree": 0}, "on_each_pair's_order": {"agree": 10, "disagree": 0}}, "all methods": {"on_each_member's_sign": {"agree": 5, "disagree": 0}, "on_each_pair's_order": {"agree": 10, "disagree": 0}}, "r²SCAN+rVV10 against rev-vdW-DF2": {"on_each_member's_sign": {"agree": 5, "disagree": 0}, "on_each_pair's_order": {"agree": 10, "disagree": 0}, "mean_difference": 0.098, "mean_absolute_difference_as_percent_of_the_mean_size": 5.7, "mean_absolute_difference_in_changes_between_members_as_percent_of_their_mean_size": 7.2}, "optB88-vdW against rev-vdW-DF2": {"on_each_member's_sign": {"agree": 5, "disagree": 0}, "on_each_pair's_order": {"agree": 10, "disagree": 0}, "mean_difference": -0.068, "mean_absolute_difference_as_percent_of_the_mean_size": 4.0, "mean_absolute_difference_in_changes_between_members_as_percent_of_their_mean_size": 6.5}, "RPBE against rev-vdW-DF2": {"on_each_member's_sign": {"agree": 5, "disagree": 0}, "on_each_pair's_order": {"agree": 10, "disagree": 0}, "mean_difference": 0.438, "mean_absolute_difference_as_percent_of_the_mean_size": 25.5, "mean_absolute_difference_in_changes_between_members_as_percent_of_their_mean_size": 19.2}}}]}